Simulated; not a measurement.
{"formula": "Sr3Fe2O7", "space_group": "I4/mmm", "property": "magnetic ground state among collinear orders", "method": {"name": "r²SCAN+U (U = 2.5 eV on Fe)", "program": "dft", "known_error": "On oxides and halides with a U in our tests, it told rightly whether a magnet has a net moment or is an antiferromagnet in 158 of 184, missed measured ordered moments by 0.3 μB on average, and gave an order to 10 of 11 that really have none. Its competing phases and elements may have used one too. Put on one zero, their energies agreed within 0.13 meV per atom in nine of ten, but about one magnetic run in fifty ended in another state."}, "notes": ["The moments are spins alone, and a site's is that within a sphere whose radius is about 0.4 of its atom's shortest bond.", "A label such as O2 counts that element's sites, in the structure's order.", "The polarisation is averaged over about 0.1 eV."], "caution": "Some of these results are doubtful; see the notes after them.", "values": {"magnetic_order": "ferromagnetic", "kind_of_order_is_decided_in_this_method": false, "net_moment_μB_per_formula_unit": 8.0, "magnetisation_T": 0.62, "site_moments_μB": {"Fe": 3.48, "O2": 0.07, "O3": 0.06}, "spin_polarisation_at_fermi_level_percent": 100, "whole_band_gap_of_the_insulating_spin_eV": 1.29, "list_of_orders": [{"order": "parallel spins", "energy_meV_per_magnetic_atom": 0}, {"order": "spins opposed in none of the Fe–Fe pairs at 3.85 Å, none at 3.91 Å and all at 6.75 Å", "energy_meV_per_magnetic_atom": 0.9}, {"order": "spins opposed in none of the Fe–Fe pairs at 3.85 Å, all at 3.91 Å and none at 6.75 Å", "energy_meV_per_magnetic_atom": 49}, {"order": "spins opposed in 1/4 of the Fe–Fe pairs at 3.85 Å, half at 3.91 Å and 3/4 at 6.75 Å", "energy_meV_per_magnetic_atom": 59}, {"order": "spins opposed in all of the Fe–Fe pairs at 3.85 Å, all at 3.91 Å and half at 6.75 Å", "energy_meV_per_magnetic_atom": 334}]}, "structure": {"cell": {"a": 3.847, "c": 20.171}, "sites": [["Sr", "2a", 0, 0, 0], ["Sr", "4e", 0, 0, 0.1833], ["Fe", "4e", 0, 0, 0.4031], ["O", "2b", 0, 0, 0.5], ["O", "4e", 0, 0, 0.307], ["O", "8g", 0, 0.5, 0.0955]], "relaxed_in": "r²SCAN+U (U = 2.5 eV on Fe)", "starting_structure": "a calculated one from the Materials Project"}, "measured": ["The measured magnetic order is antiferromagnetic, in an incommensurate pattern, by neutron diffraction, on a single crystal, at low temperature (Peets et al., arXiv:1302.1815, 2013).", "The measured ordered moment of its Fe atoms is 3.58 ± 0.11 μB, the in-plane moment of an elliptical helix, smaller along c, at 10 K, by neutron diffraction, on a single crystal (Kim et al., Physical Review Letters, 2014).", "A real order can be non-collinear, or repeat over a longer distance than any of the few arrangements that are calculated.", "An ordered moment that is measured by neutrons includes the orbital part, and in an antiferromagnet is lowered by zero-point fluctuations of the spins, while a calculated one is the spin within a sphere."], "ground_state": {"method": "r²SCAN+U", "program": "dft", "energy_above_hull_meV_per_atom": 0}, "notes_on_the_results": {"notes": ["By their coarse meshes of k-points, the list's energies can be several meV off.", "In r²SCAN the crystal comes out antiferromagnetic instead.", "The magnetic order is undecided, since the lowest states are too close to rank with confidence. One of them has opposed spins and no net moment, and the values are for another. The pairs that O bridges at over 140° are Fe–O–Fe at 3.85 Å (178°) and 3.91 Å (180°).", "This is the lowest state found from ten collinear starts. The list's distances and energies, per Fe, are from rougher runs with fewer k-points, on the structure relaxed from parallel spins. With the full k-points, and relaxed only where that promised a gain, the best other state lies 1.5 meV per Fe higher. The list leaves out further states, from +62 up.", "The Fe ions lie on a symmetry axis and, by a rough count from the net moment, may have their d level partly filled, and no run started from a Jahn–Teller distortion that alternates from ion to ion. So r²SCAN+U could have missed a gap that needs such a distortion, or an order of the orbitals or charges.", "The electrons with a U may settle in several states, and this is the lowest that a search found in this cell.", "It is a half-metal, with its gap in the minority spin.", "The crystal comes out as a metal with its U, which suits insulators: a U favours moments, and an order of charges or orbitals that would open a gap can be missed."]}}